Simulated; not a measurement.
{"formula": "Nb5MoSn2", "space_group": "P-4m2", "property": "surface energy and work function", "of": {"face": "(1 0 1)", "terminations": ["2 Sn, with 2 Nb at 0.94 Å beneath it as cut", "NbMo, with 2 Nb at 0.94 Å beneath it as cut"]}, "method": {"name": "r²SCAN on a slab", "program": "dft", "known_error": "In our r²SCAN tests, work functions were 0.2 eV too low on average and up to 0.7 (37 faces of 16 crystals), and five elements' mean surface energies within 21% of measurement; compounds' are untested."}, "notes": ["The surface stress is rough: in our test on one face of a metal, it went from 0.8 to 1.9 N/m with the mesh and the thickness.", "The cut breaks 23.0 Nb–Sn (2.94 to 2.95 Å), 17.9 Nb–Nb (2.65 to 3.25 Å), 7.7 Mo–Sn (2.94 Å) and 7.7 Nb–Mo (2.64 to 3.21 Å) bonds per nm², for the two new faces together.", "The slab's two sides differ, so its energy and stress are their means, and any pair of numbers is in the order of the terminations.", "The slab is bare and stoichiometric. A learned potential (PET-OMat) chose its cut and starting positions, from which r²SCAN relaxed it, with its middle held. A reconstruction may have been missed, and no other thickness was tried.", "The values leave out spin–orbit coupling."], "structure": {"cell": {"a": 5.256, "c": 5.281}, "sites": [["Nb", "1a", 0, 0, 0], ["Nb", "4k", 0.2481, 0.5, 0.2517], ["Mo", "1d", 0, 0, 0.5], ["Sn", "2g", 0, 0.5, 0.7499]], "relaxed_in": "r²SCAN", "starting_structure": "a guess, made by putting other elements into another crystal's structure, and relaxing or resizing it with learned potentials", "slab": {"atoms": 24, "thickness_A": 11.2, "surface_cell": {"a": 5.26, "b": 7.45, "gamma": 90.0}}}, "values": {"mean_surface_energy_J_per_m2": 2.23, "work_function_eV": [4.54, 3.74], "mean_tensile_surface_stress_averaged_over_directions_N_per_m": 3.0, "outer_atoms_move_out_from_slab_middle_A": [{"Sn": -0.09}, {"Mo": -0.22, "Nb": -0.11}]}, "ground_state": {"method": "r²SCAN", "program": "dft", "energy_above_hull_meV_per_atom": 0, "magnetic_order": "none"}, "notes_on_the_results": {"notes": ["Another cut of this face gives 2.27 J/m², as the mean of its two sides."]}, "run_times": {"this_property": ["The learned potential PET-OMat, first guess at the structure, which DFT may not use (8 atoms): 10 s on 4 vCPUs (AMD EPYC).", "The learned potential PET-OMat, screening and relaxations of candidate slabs, 3 runs (at most 112 atoms): from 49 s (1 face) to 2.1 min (12 faces) on 16 vCPUs, summing to 4.0 min.", "r²SCAN relaxation in a fixed cell, 8 runs (cell with vacuum): from 28 s (24 atoms, 49 k-points, 6 steps) to 2.2 min (48 atoms, 28 k-points, 8 steps) on 16 vCPUs, summing to 7.6 min.", "r²SCAN single point, 11 runs: from 19 s (16 atoms, 832 k-points) to 3.5 min (48 atoms, 66 k-points, cell with vacuum) on 16 vCPUs, summing to 13 min.", "r²SCAN single point, 3 runs (8 atoms): from 41 s (1,573 k-points) to 1.9 min (1,584 k-points) on 4 vCPUs (Intel Xeon), summing to 3.9 min.", "Together these used 6.7 vCPU-hours.", "These runs were for 8 cuts of its faces together."]}}